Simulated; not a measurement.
{"formula": "Ca4As2O", "space_group": "I4/mmm", "property": "Seebeck coefficient against doping and temperature", "of": {"carriers": "electrons"}, "method": {"name": "Boltzmann equation at a constant relaxation time, on HSE06's bands with spin–orbit coupling, as our own script fitted them to its levels and r²SCAN's", "program": "The DFT code and BoltzTraP2 26.3.1"}, "notes": ["BoltzTraP2 interpolated the bands from 82 k-points that symmetry leaves distinct, and misses further points near the edges by about 1 meV.", "Each mass is that of one parabolic band with as many electrons and the same conductivity or Seebeck coefficient.", "The values without an axis are for grains of all orientations side by side.", "While one sign of carrier conducts, the coefficient depends on how the relaxation time changes with energy, and not on its length. The second set of values has scattering in proportion to the density of states, which in doped crystals missed measurements by more, nearly always falling short, and sometimes had the wrong sign.", "Doping only moves the Fermi level in the static crystal's bands, which is crude at 10²¹ per cm³. Phonon drag and polarons are left out, and whether the crystal can be so doped or so heated isn't calculated.", "The remaining notes are on the crystal's structure and ground state.", "The gap in r²SCAN is typically 20 to 30% too narrow, by our tests."], "caution": "Some of these results are doubtful; see the notes after them.", "values": {"net_doping_per_cm3": [1e+18, 1e+19, 1e+20, 1e+21], "seebeck_coefficient_microvolt_per_K": {"300 K": [-361, -175, -51, null], "600 K": [-452, -258, -99, null], "900 K": [-510, -315, -142, null]}, "seebeck_coefficient_with_scattering_by_density_of_states_microvolt_per_K": {"300 K": [-309, -130, -20, null], "600 K": [-395, -203, -47, null], "900 K": [-446, -250, -77, null]}, "seebeck_coefficient_by_axis_microvolt_per_K": {"a": {"300 K": [-361, -174, -50, null], "600 K": [-451, -258, -98, null], "900 K": [-510, -314, -143, null]}, "c": {"300 K": [-365, -179, -57, null], "600 K": [-459, -266, -103, null], "900 K": [-512, -316, -136, null]}}, "conductivity_over_relaxation_time_1e18_per_ohm_m_s": {"300 K": [0.09, 0.88, 7.1, null], "600 K": [0.081, 0.79, 6.7, null], "900 K": [0.072, 0.71, 6.1, null]}, "conductivity_over_relaxation_time_by_axis_1e18_per_ohm_m_s": {"a": {"300 K": [0.12, 1.2, 9.4, null], "600 K": [0.11, 1.1, 8.8, null], "900 K": [0.095, 0.94, 8.1, null]}, "c": {"300 K": [0.029, 0.28, 2.5, null], "600 K": [0.027, 0.27, 2.4, null], "900 K": [0.025, 0.24, 2.2, null]}}, "undoped_seebeck_coefficient_microvolt_per_K": {"900 K": -405}, "undoped_seebeck_coefficient_with_scattering_by_density_of_states_microvolt_per_K": {"900 K": -890}, "undoped_seebeck_coefficient_by_axis_microvolt_per_K": {"a": {"900 K": -518}, "c": {"900 K": 140}}, "undoped_conductivity_over_relaxation_time_1e18_per_ohm_m_s": {"900 K": 4.1e-05}, "undoped_conductivity_over_relaxation_time_by_axis_1e18_per_ohm_m_s": {"a": {"900 K": 5.1e-05}, "c": {"900 K": 2.1e-05}}, "undoped_carriers_of_each_sign_per_cm3": {"900 K": 400000000000000.0}, "fermi_level_above_the_conduction_band_bottom_eV": {"300 K": [-0.04, 0.03, 0.19, null], "600 K": [-0.14, -0.02, 0.18, null], "900 K": [-0.27, -0.09, 0.15, null]}, "conductivity_mass_in_electron_masses": {"300 K": [0.31, 0.32, 0.4, null], "600 K": [0.35, 0.36, 0.42, null], "900 K": [0.39, 0.4, 0.46, null]}, "seebeck_mass_in_electron_masses": {"300 K": [0.36, 0.36, 0.37, null], "600 K": [0.36, 0.36, 0.38, null], "900 K": [0.38, 0.38, 0.41, null]}, "highest_power_factor_over_relaxation_time_1e10_W_per_m_K2_s": {"300 K": 2.8, "600 K": 7.0, "900 K": 15}, "doping_at_that_power_factor_per_cm3": {"300 K": 2e+19, "600 K": 4e+19, "900 K": 7e+20}, "seebeck_coefficient_at_that_power_factor_microvolt_per_K": {"300 K": -140, "600 K": -146, "900 K": -76}, "with_a_coefficient_of_at_least_100_microvolt_per_K": {"highest_power_factor_over_relaxation_time_1e10_W_per_m_K2_s": {"900 K": 12}, "doping_at_that_power_factor_per_cm3": {"900 K": 1e+20}, "seebeck_coefficient_at_that_power_factor_microvolt_per_K": {"900 K": -138}}, "gap_of_these_bands_eV": 1.86}, "structure": {"cell": {"a": 4.534, "c": 15.389}, "sites": [["Ca", "4c", 0, 0.5, 0], ["Ca", "4e", 0, 0, 0.1713], ["As", "4e", 0, 0, 0.363], ["O", "2a", 0, 0, 0]], "relaxed_in": "r²SCAN", "starting_structure": "a calculated one from the Materials Project"}, "ground_state": {"method": "r²SCAN", "program": "dft", "energy_above_hull_meV_per_atom": 0, "magnetic_order": "none"}, "notes_on_the_results": {"notes": ["The bands are r²SCAN's, corrected by a fit to HSE06's own levels at 51 k-points. Near the edges the fit misses a point that is left out of it by about 6 meV, on average.", "The bands have a gap of 1.86 eV, against a gap of 1.51 eV in r²SCAN with spin–orbit coupling.", "Within 0.3 eV of their bottom, the conduction bands have minima at the zone-boundary point k = (0, 0, 1) (one valley). Here k is in the reciprocal axes of the conventional cell. Valleys with a barrier of under 15 meV between them count as one.", "The undoped values hang on the gap, and the coefficient above all on the assumption that electrons and holes have the same relaxation time. At 900 K they hold only for a perfect crystal, since a real one's defects can outnumber so few carriers. At 900 K the coefficient can be tens of μV/K off, since the sums count no state over 18 kT from the Fermi level. At 300 and 600 K the gap is too wide for the sums to give them.", "A null Seebeck coefficient at one doping is where the Fermi level would lie over 0.5 eV beyond the gap, which wasn't calculated.", "The highest power factor is sought among the dopings of 10¹⁷ to 10²¹ per cm³ that give the coefficient the carriers' own sign, and leave the Fermi level within 0.5 eV of the gap. At 900 K it is still rising at one of those limits. At 900 K its coefficient is under 100 μV/K in size, so the carriers' own conduction of heat would leave a poor thermoelectric."], "on_the_method": {"known_error": "In our only tests with gaps over 1 eV in r²SCAN, on three oxides and TiCoSb, whose gaps reach 2.2 eV, it fell short of all 14 measured coefficients, typically by a third."}}, "run_times": {"this_property": ["r²SCAN+SOC single point with band energies, 3 runs (7 atoms, 75 k-points): from 9 s (bands at 29 k-points) to 15 s (bands at 47 k-points) on 16 vCPUs (AMD EPYC), summing to 35 s.", "r²SCAN+SOC single point with band energies, 2 runs (7 atoms, 75 k-points): 11 s (bands at 4 k-points) and 18 s (bands at 8 k-points) on 4 vCPUs (AMD EPYC).", "Gaussian-process model of a hybrid's correction to the bands, 3 runs: 1 s each on 4 vCPUs (Intel Xeon), summing to 3 s.", "HSE06+SOC single point with band energies, 2 runs (7 atoms, 32 k-points, light settings): 72 s (bands at 19 k-points) and 99 s (bands at 24 k-points) on 16 vCPUs (AMD EPYC).", "BoltzTraP2, band interpolation and Boltzmann transport (7 atoms, 9 bands, 82 irreducible k-points): 4 s on 4 vCPUs (Intel Xeon).", "BoltzTraP2, band interpolation and search for valleys (7 atoms, 9 bands, 82 irreducible k-points): 2 s on 4 vCPUs (Intel Xeon).", "Together these used 57 vCPU-minutes."]}}